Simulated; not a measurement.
{"material": "amorphous SiO₂/largely crystalline HfO₂ with an oxide layer of 75% In and 25% Ti", "family": "dipole layers between amorphous silica and largely crystalline hafnia", "design": {"dopant": "In", "codopant": "Ti", "share": 25}, "added_cations_1e14_per_cm2": {"In": 5.44, "Ti": 1.81}, "method": "Learned potentials made this structure. NEP89 quenched the two films, and PET-MAD relaxed them, and then, with every mass set to 25 u, melted the middle of the stack at 5000 K, held it at 3200 K for 4.5 ps, cooled it to 1400 K in 9 ps and then to 100 K, and relaxed it. r²SCAN at 500 eV (PAW, Γ point, dipole correction) then relaxed it for up to 12 steps, towards 0.12 eV/Å. Atoms tagged 0 stayed where the potentials put them, and those tagged 2 moved as one body. The undoped stacks' and crystalline oxides' values were calculated beforehand in the DFT code, with the same PAW files. A threshold shift is the vacuum step of a blank, which is the same stack with a layer of HfO₂, less this stack's.", "check_against_measurements": "This method missed its check: for six elements, differences between mean shifts were 0.32 V off, where 0.25 was allowed and predicting no change gives 0.44. That supports a large change's direction, and not its size. The other quantities are unchecked. No measured shift was compared for In. Measured with Ti alone, in other stacks: about +0.25 V for 1 nm of its oxide (Maeng et al., Applied Physics Letters 96, 082905, 2010).", "limits": "There is no silicon channel, gate metal or fixed charge, and the layer was put at the interface by hand. The potentials have no explicit long-range electrostatics. PET-MAD's energies favour large dipoles more than r²SCAN's do, so it probably exaggerates differences between layers. The slab's free faces can set its gap. The melt's height is fixed by an assumed volume for each oxide, which the added thickness mostly repeats.", "note": "This is one small glass. Its step scatters from glass to glass by 0.6 to 1.2 V, depending on the layer, so only the mean of many is a prediction. A state's shares are as the DFT code divides it among the atoms, and another division would give other shares.", "zero_of_the_shifts": "The blank only adds HfO₂ to HfO₂, which should shift nothing, yet its vacuum step lies 0.26 ± 0.05 V from that of the stack with no layer, for an unknown cause. So the zero of these shifts is unsure by about that much, and those from the blank were mostly more negative than the measured ones. This layer's mean shift is negative from the blank and positive from the stack with no layer, so the calculation doesn't show which way it moves a threshold.", "threshold_shift_of_all_cells_V": {"mean": -0.043, "standard_error": 0.065, "cells": 127, "mean_from_the_stack_with_no_layer": 0.22}, "r2SCAN": {"vacuum_step_hafnia_less_silica_eV": -1.274, "slab_gap_eV": 3.093, "highest_filled_state_shares": {"Si": 0.0, "O": 0.95, "Hf": 0.04, "Ti": 0.01, "In": 0.0}, "lowest_empty_state_shares": {"Si": 0.03, "O": 0.55, "Hf": 0.04, "Ti": 0.03, "In": 0.35}, "threshold_shift_V": -0.747, "largest_force_left_eV_per_angstrom": 0.062, "dopants": {"In": {"effective_coordination_number": 4.45, "oxygen_bond_angstrom": 2.092, "share_of_its_oxygens_on_Si": 0.54, "share_of_its_oxygens_on_Hf": 0.54}, "Ti": {"effective_coordination_number": 4.03, "oxygen_bond_angstrom": 1.839, "share_of_its_oxygens_on_Si": 0.22, "share_of_its_oxygens_on_Hf": 0.89}}, "Si_O_Si_bridges": 41, "oxygens_on_one_Si": 14, "O_O_bonds": 0}, "structure_from_the_learned_potentials": {"cell_angstrom": [10.5, 10.5, 29.0], "elements": "Si O Si O Si O Si Si O O O Si O Si O O O Si O O O O Si O Si O O O O Si O O O O O O Si Si Si Si Si O O O O O Si O O O O O O O O O Si O O O Si Si O O O Si O Si O O Si Si O O Hf Hf O O Hf O Hf O O O O Hf Hf O Hf O Hf O O Hf O O O O O Hf O Hf O O O O Hf O O O O Hf O O Hf O O Hf Hf O O Hf O Hf Hf O Hf O O O Hf O O O Hf O O O O O O Hf Hf O O O O O O O Ti In Ti O O O In In In O In O O In O", "tags": "010100001111110111111101100110010010111010000111100000100001010011010010121221122121122112221112211121211111221211112211122212121221221222121222111111111111111111111", "positions_angstrom": [[3.743, 9.258, 7.254], [5.226, 3.938, 10.802], [0.996, 9.025, 6.412], [3.567, 1.907, 10.776], [5.669, 6.847, 7.42], [3.729, 0.395, 7.467], [1.188, 6.043, 6.093], [9.689, 3.949, 5.861], [10.074, 9.195, 12.224], [0.732, 6.391, 16.861], [9.733, 2.858, 12.928], [8.73, 1.033, 9.299], [5.062, 10.39, 14.015], [1.766, 4.967, 10.77], [6.398, 7.084, 8.845], [4.163, 8.093, 20.243], [2.213, 6.378, 11.382], [2.237, 5.784, 16.448], [0.341, 4.813, 9.956], [9.09, 10.095, 9.912], [5.692, 5.721, 12.767], [1.526, 4.109, 12.138], [3.985, 4.706, 6.214], [7.774, 1.083, 12.98], [2.47, 0.814, 11.201], [5.349, 4.508, 5.288], [6.988, 3.467, 7.122], [8.702, 2.066, 10.586], [10.216, 0.42, 14.845], [10.188, 5.199, 8.527], [9.614, 4.097, 7.489], [1.18, 1.533, 11.881], [8.946, 6.193, 8.811], [3.477, 3.138, 6.452], [3.248, 8.425, 13.965], [4.702, 2.614, 8.534], [6.326, 4.7, 11.694], [9.697, 8.817, 10.719], [4.098, 3.187, 9.942], [4.295, 1.884, 7.15], [8.345, 2.375, 12.139], [2.595, 9.152, 6.104], [4.532, 5.652, 7.464], [8.241, 4.316, 5.156], [0.747, 9.041, 8.023], [2.86, 4.234, 9.798], [3.55, 9.979, 13.8], [8.396, 7.823, 10.659], [0.658, 8.229, 10.242], [8.18, 1.117, 6.118], [0.695, 7.567, 5.746], [9.844, 1.242, 8.127], [0.072, 10.287, 5.924], [0.232, 5.026, 5.275], [1.95, 10.481, 9.933], [2.716, 5.594, 5.689], [6.854, 4.629, 5.97], [5.634, 1.477, 6.337], [7.288, 1.22, 8.528], [7.231, 3.514, 12.379], [9.772, 1.103, 6.476], [0.897, 2.817, 12.794], [5.046, 8.304, 6.917], [3.22, 8.6, 8.647], [7.328, 5.473, 10.705], [7.724, 6.674, 9.724], [6.85, 6.189, 6.48], [1.728, 9.018, 9.283], [0.929, 5.877, 7.704], [10.278, 2.436, 5.677], [1.125, 0.054, 15.671], [7.044, 1.832, 7.032], [1.095, 1.404, 16.678], [3.003, 2.914, 21.831], [3.096, 2.788, 19.624], [1.755, 6.406, 23.418], [5.858, 4.66, 23.842], [1.335, 2.792, 14.358], [3.235, 9.827, 19.618], [0.608, 4.657, 23.844], [1.755, 2.908, 23.418], [4.298, 10.074, 18.018], [8.253, 2.907, 21.832], [4.357, 1.212, 20.155], [2.756, 5.94, 14.974], [9.666, 8.156, 22.314], [7.005, 2.908, 23.418], [5.743, 5.028, 16.457], [7.902, 2.967, 19.705], [0.61, 8.157, 23.838], [4.417, 8.16, 22.313], [5.532, 9.91, 22.028], [6.809, 4.556, 20.156], [7.58, 4.187, 16.632], [2.552, 0.402, 14.88], [0.61, 1.158, 23.841], [8.252, 6.411, 21.831], [6.212, 6.776, 18.666], [9.469, 1.265, 20.239], [7.226, 8.999, 16.541], [3.051, 4.662, 23.79], [7.843, 6.158, 19.759], [0.281, 6.405, 22.028], [3.758, 4.675, 20.022], [1.88, 0.862, 19.563], [4.546, 2.651, 14.973], [8.33, 9.988, 19.723], [9.303, 2.861, 18.059], [0.283, 2.908, 22.027], [3.001, 9.908, 21.83], [7.474, 8.748, 14.43], [9.668, 4.656, 22.315], [9.716, 10.19, 18.24], [7.814, 2.742, 15.259], [2.935, 2.543, 15.942], [6.641, 0.43, 16.388], [8.302, 1.162, 23.789], [1.754, 9.907, 23.415], [0.008, 4.682, 18.267], [9.079, 8.062, 20.002], [9.394, 4.612, 20.129], [9.668, 1.159, 22.314], [5.859, 1.158, 23.843], [7.003, 6.409, 23.417], [5.668, 1.014, 18.19], [3.052, 8.158, 23.788], [2.846, 6.545, 19.735], [3.051, 1.16, 23.783], [6.922, 9.442, 18.459], [8.299, 4.66, 23.786], [4.417, 4.66, 22.314], [5.726, 7.746, 16.04], [8.302, 8.159, 23.79], [8.251, 9.91, 21.832], [0.236, 1.424, 18.656], [5.531, 2.909, 22.029], [3.002, 6.409, 21.831], [5.86, 8.161, 23.84], [3.874, 2.285, 17.758], [0.279, 9.907, 22.028], [2.065, 4.204, 16.805], [4.419, 1.158, 22.312], [7.005, 9.909, 23.419], [5.531, 6.41, 22.026], [6.683, 2.915, 17.961], [9.017, 7.979, 16.6], [9.809, 4.443, 16.096], [1.173, 9.144, 16.325], [1.047, 5.955, 19.359], [0.006, 6.81, 14.139], [9.61, 6.382, 15.564], [0.197, 8.293, 17.966], [5.196, 6.467, 17.282], [1.835, 8.426, 19.205], [3.08, 10.342, 12.291], [3.304, 6.408, 17.597], [8.88, 9.899, 13.591], [6.42, 6.931, 14.174], [1.985, 6.948, 13.344], [6.99, 1.119, 19.757], [9.886, 2.543, 15.244], [7.903, 5.806, 15.107], [8.578, 5.56, 17.943], [6.202, 1.49, 14.575], [1.198, 3.219, 19.091]]}, "structure_after_r2SCAN": {"cell_angstrom": [10.5, 10.5, 29.0], "elements": "Si O Si O Si O Si Si O O O Si O Si O O O Si O O O O Si O Si O O O O Si O O O O O O Si Si Si Si Si O O O O O Si O O O O O O O O O Si O O O Si Si O O O Si O Si O O Si Si O O Hf Hf O O Hf O Hf O O O O Hf Hf O Hf O Hf O O Hf O O O O O Hf O Hf O O O O Hf O O O O Hf O O Hf O O Hf Hf O O Hf O Hf Hf O Hf O O O Hf O O O Hf O O O O O O Hf Hf O O O O O O O Ti In Ti O O O In In In O In O O In O", "tags": "010100001111110111111101100110010010111010000111100000100001010011010010121221122121122112221112211121211111221211112211122212121221221222121222111111111111111111111", "positions_angstrom": [[3.743, 9.258, 7.254], [5.198, 3.7, 10.852], [0.996, 9.025, 6.412], [3.756, 1.521, 10.739], [5.669, 6.847, 7.42], [3.729, 0.395, 7.467], [1.188, 6.043, 6.093], [9.689, 3.949, 5.861], [10.016, 9.305, 11.994], [0.657, 5.724, 16.89], [9.672, 2.333, 13.02], [8.72, 0.849, 9.238], [4.976, 9.759, 14.144], [1.644, 4.691, 10.858], [6.398, 7.084, 8.845], [3.972, 7.324, 20.297], [2.195, 6.073, 11.438], [2.173, 5.153, 16.519], [0.297, 4.69, 9.928], [8.992, 9.797, 9.581], [5.753, 5.414, 12.752], [1.183, 3.966, 12.275], [3.985, 4.706, 6.214], [7.599, 0.705, 12.926], [2.561, 0.573, 11.258], [5.349, 4.508, 5.288], [6.988, 3.467, 7.122], [8.758, 1.678, 10.641], [10.106, -0.186, 14.816], [10.188, 5.199, 8.527], [9.614, 4.097, 7.489], [1.352, 1.432, 11.876], [8.946, 6.193, 8.811], [3.477, 3.138, 6.452], [2.975, 7.993, 13.924], [4.702, 2.614, 8.534], [6.376, 4.439, 11.641], [9.646, 8.672, 10.573], [4.088, 2.928, 10.01], [4.295, 1.884, 7.15], [8.291, 1.986, 12.158], [2.595, 9.152, 6.104], [4.532, 5.652, 7.464], [8.241, 4.316, 5.156], [0.747, 9.041, 8.023], [2.727, 3.815, 10.007], [3.44, 9.496, 13.833], [8.355, 7.659, 10.751], [0.604, 8.01, 10.151], [8.18, 1.117, 6.118], [0.695, 7.567, 5.746], [9.844, 1.242, 8.127], [0.072, 10.287, 5.924], [0.232, 5.026, 5.275], [1.887, 10.29, 10.037], [2.716, 5.594, 5.689], [6.854, 4.629, 5.97], [5.634, 1.477, 6.337], [7.288, 1.22, 8.528], [7.323, 3.26, 12.266], [9.772, 1.103, 6.476], [0.822, 2.533, 12.882], [5.046, 8.304, 6.917], [3.22, 8.6, 8.647], [7.264, 5.282, 10.59], [7.684, 6.568, 9.731], [6.85, 6.189, 6.48], [1.704, 8.888, 9.287], [0.929, 5.877, 7.704], [10.278, 2.436, 5.677], [0.995, -0.536, 15.669], [7.044, 1.832, 7.032], [0.904, 0.797, 16.69], [2.792, 2.121, 21.887], [2.896, 2.005, 19.671], [1.543, 5.613, 23.474], [5.646, 3.868, 23.897], [1.264, 2.368, 14.427], [3.061, 9.067, 19.667], [0.397, 3.864, 23.9], [1.544, 2.116, 23.473], [4.128, 9.331, 18.07], [8.041, 2.115, 21.888], [4.15, 0.436, 20.212], [2.718, 5.393, 15.058], [9.455, 7.363, 22.369], [6.794, 2.116, 23.474], [5.644, 4.469, 16.536], [7.71, 2.227, 19.756], [0.399, 7.364, 23.894], [4.206, 7.368, 22.369], [5.321, 9.117, 22.084], [6.635, 3.806, 20.218], [7.419, 3.524, 16.708], [2.435, -0.108, 14.93], [0.399, 0.366, 23.896], [8.04, 5.619, 21.887], [6.049, 6.089, 18.802], [9.299, 0.455, 20.273], [7.316, 8.479, 16.594], [2.84, 3.869, 23.846], [7.672, 5.41, 19.829], [0.069, 5.612, 22.084], [3.563, 3.882, 20.084], [1.674, 0.082, 19.548], [4.431, 2.064, 15.016], [8.124, 9.226, 19.775], [9.124, 2.133, 18.112], [0.071, 2.116, 22.083], [2.79, 9.115, 21.886], [7.52, 8.259, 14.463], [9.456, 3.864, 22.37], [9.422, 9.455, 18.166], [7.708, 2.115, 15.304], [2.825, 1.92, 15.986], [6.536, -0.161, 16.455], [8.091, 0.369, 23.845], [1.542, 9.114, 23.471], [-0.141, 3.951, 18.329], [8.848, 7.314, 20.086], [9.222, 3.838, 20.188], [9.456, 0.366, 22.37], [5.648, 0.366, 23.899], [6.792, 5.617, 23.472], [5.489, 0.283, 18.229], [2.841, 7.366, 23.844], [2.702, 5.763, 19.793], [2.84, 0.368, 23.839], [6.739, 8.719, 18.467], [8.088, 3.867, 23.842], [4.206, 3.867, 22.37], [5.818, 7.199, 16.138], [8.091, 7.366, 23.846], [8.04, 9.117, 21.888], [0.023, 0.674, 18.67], [5.32, 2.116, 22.085], [2.791, 5.616, 21.887], [5.649, 7.369, 23.896], [3.713, 1.546, 17.806], [0.067, 9.115, 22.084], [2.017, 3.575, 16.87], [4.208, 0.366, 22.368], [6.794, 9.116, 23.475], [5.32, 5.618, 22.082], [6.508, 2.226, 18.003], [8.956, 7.224, 16.64], [9.713, 3.774, 16.177], [1.075, 8.566, 16.346], [0.899, 5.199, 19.411], [-0.106, 6.2, 14.156], [9.538, 5.689, 15.589], [0.112, 7.621, 17.934], [5.123, 5.933, 17.341], [1.658, 7.671, 19.254], [3.11, 10.076, 12.358], [3.225, 5.764, 17.676], [8.724, 9.464, 13.442], [6.47, 6.43, 14.279], [1.88, 6.373, 13.445], [6.799, 0.374, 19.802], [9.793, 1.911, 15.289], [7.832, 5.135, 15.142], [8.416, 4.82, 18.019], [6.087, 0.901, 14.637], [1.018, 2.449, 19.098]]}, "run_times": ["melt and quench of 2 cells with the learned potential PET-MAD, 64 runs (165 atoms): 2,012 to 5,506 s each on 4 vCPUs (AMD EPYC, Intel Xeon).", "r²SCAN relaxation, 127 runs (165 atoms): 102 to 1,129 s each on 16 vCPUs (AMD EPYC, Intel Xeon).", "HSE06 single point, 4 runs (165 atoms): 474 to 1,427 s each on 16 vCPUs (AMD EPYC, Intel Xeon)."]}